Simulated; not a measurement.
{"formula": "YZr2As3", "space_group": "Immm", "property": "optical response and colour of a metal", "method": {"name": "r²SCAN", "program": "dft", "known_error": "In our tests on 21 metals, its reflectance near 633 nm missed the measured one by 4 percentage points in the median, but by 19 to 28 in copper, TiN and AuAl₂, and in an earlier test by 38 in VN."}, "notes": ["The spectrum is that of independent particles, without local fields or spin–orbit coupling. The free electrons' damping isn't calculated, but taken as 0.1 eV. The transitions between bands are smeared by 0.1 eV, and their lifetimes, which would smooth peaks and dips, are left out.", "A reflectance is a flat surface's at normal incidence, and the colour is that of its mirror reflection in daylight. They and ε are means over polarisations. The film is free-standing and has that mean ε, and the sunlight is AM1.5G. The sphere is far smaller than the wavelength, and a value for a range is a mean over photon energy. The dip is the lowest clear local minimum from 390 to 750 nm, and its place is only rough.", "The lowest plasmon is taken as the first energy at which ε₁ rises through zero with an ε₂ under 2, or under 5 if that zero is sharp. The strongest peak of energy loss can lie far higher. Over 8 eV ε₁ often grazes zero, so the plasmon can be many eV wide, and another zero could have counted. Its energy hasn't been tested against measurement."], "values": {"unscreened_plasma_energy_of_free_electrons_eV": 4.86, "least_unscreened_plasma_energy_over_polarisations_eV": 4.35, "polarisation_of_plasmon_and_onset": "along b", "lowest_plasmon_eV": 17.7, "interband_onset_eV": null, "reflectance_percent": {"450 nm": 38, "550 nm": 35, "633 nm": 32, "650 nm": 31}, "permittivity_at_633_nm": {"ε1": 5.2, "ε2": 7.9}, "dip_in_reflectance": {"wavelength_nm": 670, "reflectance_percent": 31}, "interband_ε2": {"0.5 eV": 27, "0.75 eV": 24, "1 eV": 11, "1.25 eV": 7.4, "1.5 eV": 6.8, "2 eV": 7.7, "3 eV": 13, "5 eV": 9.8}, "colour_CIELAB": {"L*": 65, "a*": -1, "b*": -5, "C*": 5}, "sunlight_absorbed_by_an_opaque_piece_percent": 52, "daylight_through_a_10_nm_film_percent": 43, "width_of_hyperbolic_range_eV": 0.0, "absorption_of_a_small_sphere_in_water_um2_per_um3": {"400 to 700 nm": 13, "700 to 1350 nm": 13}, "mean_interband_ε2_from_800_to_2500_nm": 14}, "structure": {"cell": {"a": 3.936, "b": 5.572, "c": 11.789}, "sites": [["Y", "2a", 0, 0, 0], ["Zr", "4i", 0, 0, 0.3378], ["As", "2d", 0.5, 0, 0.5], ["As", "4j", 0.5, 0, 0.174]], "relaxed_in": "r²SCAN", "starting_structure": "a calculated one from the Alexandria database"}, "ground_state": {"method": "r²SCAN", "program": "dft", "energy_above_hull_meV_per_atom": 52, "magnetic_order": "none"}, "notes_on_the_results": {"notes": ["The free electrons' plasma energy is 4.86 eV (5.0 along a, 5.2 along b and 4.4 along c). The plasmon is given for light polarised along b, where the crystal conducts best. That polarisation's ε₁ first rises through zero at 1.44 eV, but with an ε₂ of 7.5 that is too damped to count as a plasmon. The lowest zero that is sharp, or has little loss, is the plasmon at 17.70 eV.", "Up to 8 eV, the mean ε₂ of the transitions between bands has a local peak of 13 at 3.1 eV. For light polarised along b, the ε₂ of the transitions between bands is already over 1 at 0.3 eV, the lowest energy that is looked at, so no onset is given. A clear window, in which it stays under 1 just above the plasmon, is looked for only where the plasmon lies under 5 eV.", "At 633 nm, depending on the polarisation, it reflects 31% along a, 34% along b and 31% along c, a contrast of 3 points.", "Between 0.5 and 5 eV, a small sphere of it in water absorbs with its most prominent peak at 1.43 eV, where its cross-section for each volume is 18 μm² per μm³ and ε is −1.2 + 6.8i for the polarisation that absorbs most. By 5 eV that cross-section has risen further, to 48. The sphere's plasmon needs ε₁ near −3.5 and a small ε₂.", "From 4.95 eV to 5.97 eV, ε₁ is negative for one polarisation and positive for another, and that is the widest of several such stretches. But to count as hyperbolic it has to be larger in size than ε₂ in both, and no such range is 0.05 eV wide. Within that stretch it comes nearest at 5.72 eV, where ε is −0.03 + 8.5i along a, −0.89 + 7.0i along b and 0.84 + 8.2i along c."]}, "run_times": {"this_property": ["r²SCAN single point with independent-particle optics (6 atoms, 480 k-points, 240-point k-mesh for the optics, 95 bands, k·p interpolation between the k-points): 64 s on 4 vCPUs (AMD EPYC)."]}}